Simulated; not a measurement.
{"formula": "C10H12Cl2N2", "space_group": "P2_1/c", "property": "band gap", "method": {"name": "HSE06, without phonons or spin–orbit coupling, but for the values that name the coupling", "program": "dft", "known_error": ""}, "notes": ["HSE06's band edges were sought on its k-mesh, at points where the ground state's bands lie at or near their edges, and where its own levels pointed to a narrower gap. So a place that symmetry doesn't fix is usually taken from those bands, and is only rough.", "Coordinates of k are in the reciprocal axes of the conventional cell."], "values": {"band_gap_eV": 3.62, "gap_type": "indirect, but nearly direct", "valence_top_at": "zone-boundary point k = (0.5, 0.5, 0)", "conduction_bottom_at": "near k = (0.48, 0.41, −0.02)", "least_direct_gap_eV": 3.63, "least_direct_gap_at": "near k = (0.48, 0.46, 0.01)", "band_gap_with_spin_orbit_eV": 3.62}, "structure": {"cell": {"a": 8.54, "b": 5.073, "c": 12.144, "beta": 102.38}, "sites": [["C", "4e", 0.0622, 0.1516, 0.3664], ["C", "4e", 0.0844, 0.5061, 0.5025], ["C", "4e", 0.1038, 0.6369, 0.1395], ["C", "4e", 0.1545, 0.332, 0.4358], ["C", "4e", 0.1734, 0.696, 0.5754], ["H", "4e", 0.1179, 0.0178, 0.3166], ["H", "4e", 0.1771, 0.4954, 0.1946], ["H", "4e", 0.2823, 0.1615, 0.9394], ["H", "4e", 0.369, 0.7437, 0.5], ["H", "4e", 0.396, 0.6264, 0.1284], ["H", "4e", 0.4068, 0.546, 0.6137], ["N", "4e", 0.3439, 0.7156, 0.5802], ["Cl", "4e", 0.445, 0.7172, 0.8518]], "relaxed_in": "r²SCAN+rVV10", "starting_structure": "a measured one from the Crystallography Open Database"}, "ground_state": {"method": "r²SCAN+rVV10", "program": "dft", "energy_above_hull_meV_per_atom": 150, "band_gap_eV": 2.94, "magnetic_order": "none"}, "notes_on_the_results": {"notes": ["At their nearest, the two edges' k-points lie 0.12 Å⁻¹ apart.", "Spin–orbit coupling doesn't change the gap in r²SCAN on this structure, and so is taken not to change HSE06's."]}, "run_times": {"this_property": ["HSE06 single point with band energies (52 atoms, 18 k-points, bands at 9 k-points): 31 s on 16 vCPUs (AMD EPYC).", "r²SCAN single point (52 atoms, 18 k-points): 13 s on 4 vCPUs (AMD EPYC).", "r²SCAN single point (52 atoms, 80 k-points): 16 s on 16 vCPUs (Intel Xeon).", "r²SCAN single point with band energies, 4 runs (52 atoms, 18 k-points): from 8 s (bands at 15 k-points) to 18 s (bands at 48 k-points) on 16 vCPUs (AMD EPYC), summing to 54 s.", "r²SCAN+SOC single point with band energies (52 atoms, 18 k-points, with a search for the band edges over many further k-points): 14 s on 16 vCPUs (AMD EPYC).", "Together these used 32 vCPU-minutes.", "Of these, the runs added for a study of the band edges with spin–orbit coupling (methods run: r²SCAN, r²SCAN+SOC) used 23 vCPU-minutes.", "A calculation may also rest on runs that weren't added for it."]}}